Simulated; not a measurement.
{"formula": "Na2ZnGe2Se6", "space_group": "I4/mcm", "property": "the band gap in LAK, TASK, mTASK or HLE17, semilocal stand-ins for a hybrid", "method": {"name": "a meta-GGA made for gaps, starting from the crystal as relaxed in r²SCAN+rVV10", "program": "VASP 6.6.1", "settings": {"functional": "mTASK"}, "run_in": "mTASK", "in_general": "Each meta-GGA is self-consistent on the ground state's structure and magnetic order, without spin–orbit coupling. Against measured gaps, our mean signed errors for s–p semiconductors and for insulators over 4.5 eV were: TASK +0.1 and −0.5 eV, mTASK +0.4 and +0.5, LAK −0.2 and −2.4, HLE17 −0.3 and −1.7, and r²SCAN −0.6 and −2.5. All were low for oxides with empty d shells, and TASK averaged −0.7 in oxides and fluorides. VASP gives the levels, and our own scripts find the band edges. Any check in GPAW calls Libxc through a wrapper of our own for LAK and HLE17, and makes some of its PAW files afresh."}, "structure": {"cell": {"a": 7.745, "c": 18.72}, "sites": [["Na", "8f", 0, 0, 0.1163], ["Zn", "4b", 0, 0.5, 0.25], ["Ge", "8g", 0, 0.5, 0.0857], ["Se", "8h", 0.164, 0.664, 0], ["Se", "16l", 0.1691, 0.6691, 0.3379]], "relaxed_in": "r²SCAN+rVV10", "starting_structure": "a measured one from the Crystallography Open Database"}, "values": {"band_gap_in_mTASK_in_eV": 2.33, "excess_of_the_least_direct_gap_over_the_band_gap_in_mTASK_in_eV": 0.25}, "notes_on_the_results": {"notes": ["Band gap in mTASK, by VASP, on the structure that r²SCAN+rVV10 gave: 2.33 eV, indirect, from a point near k = (0.21, 0.21, 0) to the zone-boundary point k = (0, 0, 1). The least direct gap is 2.58 eV, at the zone-boundary point k = (0, 0, 1). Here k is in the reciprocal axes of the conventional cell.", "Band gap in r²SCAN+rVV10 itself, by our DFT code in the ground state: 1.62 eV, indirect, from a point near k = (0.22, 0.22, 0) to the zone-boundary point k = (0, 0, 1)."]}, "run_times": {"this_calculation": ["VASP, mTASK ground state and band-edge search (22 atoms, 3×3×3 k-mesh): 15 min on 16 vCPUs (AMD EPYC)."]}}